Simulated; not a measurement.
{"formula": "VRh5Pt6", "space_group": "Immm", "property": "plasma frequency and Fermi velocity", "method": {"name": "r²SCAN", "program": "The DFT code and BoltzTraP2 26.3.1", "known_error": "In our tests on 28 metals, its plasma frequencies missed the measured ones by 13% in the median and were mostly too high, most of all in the magnets Fe and FeSn, at 1.7 and 2.6 times the measured."}, "notes": ["BoltzTraP2 interpolated the bands from 11197 irreducible k-points. The sums over the Fermi surface are at 300 K, without spin–orbit coupling. The plasma frequency is Drude's, unscreened. All electrons are taken to have one mean free path λ, which isn't calculated. Correlations that make electrons heavier are left out.", "These are the figures of the magnetic order that is given, and can change much with that order."], "caution": "The crystal's structure or ground state is in some doubt; see the notes after the results.", "structure": {"cell": {"a": 3.846, "b": 7.771, "c": 11.571}, "sites": [["V", "2a", 0, 0, 0], ["Rh", "2d", 0.5, 0, 0.5], ["Rh", "4i", 0, 0, 0.3384], ["Rh", "4j", 0.5, 0, 0.161], ["Pt", "4h", 0, 0.2577, 0.5], ["Pt", "8l", 0, 0.2463, 0.1663]], "relaxed_in": "r²SCAN", "starting_structure": "a calculated one from the Alexandria database"}, "values": {"plasma_frequency_eV": 4.48, "rms_fermi_velocity_1e5_m_per_s": 3.03, "resistivity_times_mean_free_path_1e-16_ohm_m2": 8.23, "lowest_plasma_frequency_eV": 4.22, "highest_plasma_frequency_eV": 4.9, "resistivity_times_mean_free_path_along_best_axis_1e-16_ohm_m2": 6.95, "resistivity_times_mean_free_path_along_worst_axis_1e-16_ohm_m2": 9.56, "spin_polarisation_of_current_percent": -6}, "ground_state": {"method": "r²SCAN", "program": "dft", "energy_above_hull_meV_per_atom": 40, "magnetic_order": "ferrimagnetic", "kind_of_order_is_decided_in_this_method": false}, "notes_on_the_results": {"notes": ["The plasma frequency is 4.90 eV along b, 4.29 along a and 4.22 along c, with a root mean square of 4.48.", "The resistivity times λ is 6.95 × 10⁻¹⁶ Ω m² along b, 8.62 along a and 9.56 along c, with a harmonic mean of 8.23.", "The mean plasma frequency is 3.07 eV for the majority spin and 3.26 eV for the minority spin, which add in squares. In these sums the two spins have 0.58 and 0.62 states per eV and atom, with root-mean-square velocities of 2.99 and 3.07 × 10⁵ m/s. With one relaxation time, the current's spin polarisation is 6%, in favour of the minority spin.", "The remaining notes are on the crystal's structure and ground state.", "The magnetic order is undecided, since the lowest states are too close to rank with confidence. DFT often gives a metal weak moments that the real one lacks, so this one's may not be real.", "Spin–orbit coupling takes the ground state's largest spin moment from 0.44 to 0.22 μB."]}, "run_times": {"this_property": ["r²SCAN single point with band energies, 48 runs (12 atoms, 540 k-points, spin-polarised): from 28 s (bands at 192 k-points) to 2.6 min (bands at 431 k-points) on 16 vCPUs, summing to 55 min.", "BoltzTraP2, band interpolation and Boltzmann transport, 4 runs (12 atoms): from 6 s (23 bands, 77 irreducible k-points) to 16 s (25 bands, 1,319 irreducible k-points) on 4 vCPUs (Intel Xeon), summing to 37 s.", "BoltzTraP2, band interpolation and Boltzmann transport, 2 runs (12 atoms, 25 bands): 58 s (3,789 irreducible k-points) and 9.4 min (11,197 irreducible k-points) on 32 vCPUs (AMD EPYC).", "Together these used 20 vCPU-hours."]}}